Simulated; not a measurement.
{"formula": "LaPd12Bi3", "space_group": "P4/mmm", "property": "relaxed structure and formation energy", "method": {"name": "r²SCAN", "program": "dft", "known_error": "On alloys and other crystals with few anions or none in our tests, it missed measured formation enthalpies by 0.05 eV per atom and volumes by 1.5% on average. Its competing phases and elements may have used any of our builds. Put on one zero, their energies agreed within 0.13 meV per atom in nine of ten, but about one magnetic run in fifty ended in another state."}, "notes": ["A learned potential took the relaxation's first steps, and DFT finished it. No distortion of lower symmetry was looked for, except any that an order of spins or orbitals brings, so the crystal may be unstable against one.", "The values with spin–orbit coupling rest on a further run, with no atom moved. All the others leave it out. In our tests on four compounds of Pb, formation energies lay 0.12 eV per atom below measured enthalpies on average without the coupling, and 0.03 below with it.", "The hull is built from a list of measured and predicted phases of these elements, in the same method. Most of those were relaxed by a learned potential and then loosely by DFT, which in a few left the potential's cell as it was.", "In our tests the cohesive energies of 22 transition metals missed by 0.4 eV per atom on average, and a compound carries its elements' errors in proportion.", "Without spin–orbit coupling, which lowers free atoms of Tl, Pb, Bi and Po, the cohesive energy is too high.", "The states at the Fermi level are averaged over about 0.1 eV.", "A label such as Pd1 counts that element's sites, in the structure's order.", "The formation energy is relative to double hcp La, fcc Pd (ferromagnetic in r²SCAN, unlike the real metal; the moments lower that metal by about 10 meV per Pd atom) and rhombohedral Bi.", "Our list of phases has no other structure of this formula, so none was compared."], "structure": {"cell": {"a": 4.152, "c": 16.302}, "sites": [["La", "1a", 0, 0, 0], ["Pd", "1c", 0.5, 0.5, 0], ["Pd", "1d", 0.5, 0.5, 0.5], ["Pd", "2h", 0.5, 0.5, 0.2569], ["Pd", "4i", 0, 0.5, 0.1307], ["Pd", "4i", 0, 0.5, 0.377], ["Bi", "1b", 0, 0, 0.5], ["Bi", "2g", 0, 0, 0.2522]], "relaxed_in": "r²SCAN", "before_relaxation": {"source": "a calculated one from the Alexandria database", "space_group": "P4/mmm", "cell": {"a": 4.179, "c": 16.515}, "sites": [["La", "1a", 0, 0, 0], ["Pd", "1c", 0.5, 0.5, 0], ["Pd", "1d", 0.5, 0.5, 0.5], ["Pd", "2h", 0.5, 0.5, 0.2561], ["Pd", "4i", 0, 0.5, 0.1297], ["Pd", "4i", 0, 0.5, 0.3768], ["Bi", "1b", 0, 0, 0.5], ["Bi", "2g", 0, 0, 0.2516]]}}, "values": {"formation_energy_eV_per_atom": -0.359, "energy_above_hull_meV_per_atom": 33, "cohesive_energy_eV_per_atom": 4.11, "band_gap_eV": 0.0, "states_at_fermi_level_per_eV_per_atom": 0.45, "unenhanced_sommerfeld_coefficient_mJ_per_K2_per_mol_of_atoms": 1.05, "density_g_per_cm3": 12.07, "volume_Å3_per_atom": 17.56, "magnetic_order": "none", "formation_energy_with_spin_orbit_eV_per_atom": -0.321, "band_gap_with_spin_orbit_eV": 0.0, "states_at_fermi_level_with_spin_orbit_per_eV_per_atom": 0.47, "dimensions_of_bonding": 3, "is_polar": false, "nearest_neighbours_Å": {"Pd–Pd": 2.85, "Pd–Bi": 2.87, "La–Pd": 2.94}, "neighbours": {"La": "12 Pd (4 at 2.94 and 8 at 2.97 Å) [cuboctahedron]", "Pd1": "4 La at 2.94 Å and 8 Pd at 2.97 Å [cuboctahedron]", "Pd2, Pd3 and Pd5": "8 Pd at 2.85 to 2.94 Å and 4 Bi at 2.89 to 2.94 Å [cuboctahedron]", "Pd4": "2 Bi at 2.87 Å, 8 Pd (2 at 2.92, 4 at 2.94 and 2 at 2.97 Å) and 2 La at 2.97 Å", "Bi1 and Bi2": "12 Pd at 2.87 to 2.94 Å [cuboctahedron]"}, "lowest_mixture_of_other_formulas": [{"formula": "Pd3Bi", "space_group": "Pmma", "share_of_atoms": 0.625, "formation_energy_eV_per_atom": -0.239, "structure_is_from": "the Materials Project"}, {"formula": "La2Pd9Bi", "space_group": "Amm2", "share_of_atoms": 0.375, "formation_energy_eV_per_atom": -0.647, "structure_is_from": "our own calculations"}], "energy_above_that_mixture_meV_per_atom": 33}, "notes_on_the_results": {"notes": ["The relaxed crystal is itself among the listed phases, one from Alexandria.", "No lower state came from starting with parallel spins."]}, "run_times": {"relaxation_and_ground_state": ["The learned potential PET-MAD, first guess at the structure, which DFT may not use (16 atoms): 11 s on 4 vCPUs (Intel Xeon).", "r²SCAN single point, 4 runs (16 atoms): from 16 s (32 k-points, spin-polarised) to 37 s (144 k-points, spin-polarised, light settings) on 4 vCPUs (AMD EPYC), summing to 1.7 min.", "r²SCAN single point (16 atoms, 768 k-points): 21 s on 16 vCPUs (AMD EPYC).", "r²SCAN relaxation (16 atoms, 243 k-points, 6 steps): 15 s on 16 vCPUs (AMD EPYC).", "r²SCAN single point with band energies (16 atoms, 196 k-points, bands at 102 k-points): 20 s on 16 vCPUs (AMD EPYC).", "r²SCAN single point with density of states (16 atoms, 98 k-points, 784-point k-mesh for the density of states): 13 s on 16 vCPUs (AMD EPYC).", "r²SCAN+SOC single point with density of states (16 atoms, 98 k-points, 784-point k-mesh for the density of states): 53 s on 16 vCPUs (AMD EPYC).", "Together these used 40 vCPU-minutes."]}}